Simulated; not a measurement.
{"formula": "FeCo6Ga5", "space_group": "Cmmm", "property": "relaxed structure and formation energy", "method": {"name": "r²SCAN", "program": "dft", "known_error": "On magnetic metals in our tests, it missed measured formation enthalpies by 0.08 eV per atom and volumes by 2% on average. Its competing phases and elements may have used one too. Put on one zero, their energies agreed within 0.13 meV per atom in nine of ten, but about one magnetic run in fifty ended in another state."}, "notes": ["A learned potential took the relaxation's first steps, and DFT finished it. No distortion of lower symmetry was looked for, except any that an order of spins or orbitals brings, so the crystal may be unstable against one.", "The hull is built from a list of measured and predicted phases of these elements, in the same method. Most of those were relaxed by a learned potential and then loosely by DFT, which in a few left the potential's cell as it was.", "In our tests the cohesive energies of 22 transition metals missed by 0.4 eV per atom on average, and a compound carries its elements' errors in proportion.", "The states at the Fermi level are averaged over about 0.1 eV.", "A label such as Co1 counts that element's sites, in the structure's order.", "The formation energy is relative to ferromagnetic bcc Fe, ferromagnetic fcc Co (lower in r²SCAN than its usual form) and α-Ga.", "Our list of phases has no other structure of this formula, so none was compared.", "r²SCAN puts the magnetic metals Cr, Fe and Co too low in energy beside many of their compounds, so one that has been made can seem unstable, most of all where that element is among its competing phases. In our tests, the formation energies of CoSb, Co₂P, Zr₂Co, HfCo₂, FeGe, FeSi and Cr₃Si lay about 0.1 to 0.2 eV per atom above measured ones, but those of Pt's alloys with Cr or Fe (CrPt₃, FePt, FePt₃ and Fe₃Pt) lay about as far below.", "r²SCAN can give a metal moments that are too large, or that the real one lacks, and can choose the wrong order."], "values": {"formation_energy_eV_per_atom": -0.19, "energy_above_hull_meV_per_atom": 20, "cohesive_energy_eV_per_atom": 4.12, "band_gap_eV": 0.0, "states_at_fermi_level_per_eV_per_atom": 0.31, "unenhanced_sommerfeld_coefficient_mJ_per_K2_per_mol_of_atoms": 0.74, "density_g_per_cm3": 9.01, "volume_Å3_per_atom": 11.64, "magnetic_order": "antiferromagnetic", "kind_of_order_is_decided_in_this_method": true, "net_moment_μB_per_formula_unit": 0.0, "dimensions_of_bonding": 3, "is_polar": false, "nearest_neighbours_Å": {"Co–Ga": 2.45, "Fe–Co": 2.47}, "neighbours": {"Fe": "8 Co at 2.47 Å and 6 Ga (2 at 2.80 and 4 at 2.86 Å)", "Co1": "6 Ga (2 at 2.45, 2 at 2.47 and 2 at 2.49 Å), 2 Fe at 2.47 Å and 6 Co (1 at 2.79, 1 at 2.80 and 4 at 2.88 Å)", "Co2": "1 Fe at 2.47 Å, 7 Ga (6 at 2.47 and 1 at 2.51 Å) and 6 Co at 2.79 to 2.90 Å", "Ga1": "8 Co at 2.47 Å, 2 Fe at 2.80 Å and 4 Ga at 2.89 Å", "Ga2": "8 Co (2 at 2.45, 4 at 2.47 and 2 at 2.51 Å), 2 Ga at 2.80 Å and 2 Fe at 2.86 Å", "Ga3": "8 Co (6 at 2.47 and 2 at 2.49 Å) and 6 Ga (2 at 2.80, 2 at 2.86 and 2 at 2.89 Å)"}, "lowest_mixture_of_other_formulas": [{"formula": "CoGa", "space_group": "Pm-3m", "share_of_atoms": 0.667, "formation_energy_eV_per_atom": -0.189, "structure_is_from": "the Materials Project"}, {"formula": "Co2FeGa", "space_group": "Fm-3m", "share_of_atoms": 0.333, "formation_energy_eV_per_atom": -0.252, "structure_is_from": "the Materials Project"}], "energy_above_that_mixture_meV_per_atom": 20}, "structure": {"cell": {"a": 4.075, "b": 12.253, "c": 5.594}, "sites": [["Fe", "2a", 0, 0, 0], ["Co", "4l", 0, 0.5, 0.2505], ["Co", "8n", 0, 0.1659, 0.2497], ["Ga", "2d", 0, 0, 0.5], ["Ga", "4i", 0, 0.3359, 0], ["Ga", "4j", 0, 0.3322, 0.5]], "relaxed_in": "r²SCAN", "before_relaxation": {"source": "a calculated one from the Alexandria database", "space_group": "Cmmm", "cell": {"a": 4.07, "b": 12.239, "c": 5.722}, "sites": [["Fe", "2a", 0, 0, 0], ["Co", "4l", 0, 0.5, 0.2504], ["Co", "8n", 0, 0.1667, 0.2482], ["Ga", "2d", 0, 0, 0.5], ["Ga", "4i", 0, 0.3371, 0], ["Ga", "4j", 0, 0.3328, 0.5]]}}, "notes_on_the_results": {"notes": ["The relaxed crystal is itself among the listed phases, one from Alexandria."]}, "run_times": {"relaxation_and_ground_state": ["The learned potential PET-OMat, first guess at the structure, which DFT may not use (12 atoms): 9 s on 4 vCPUs (AMD EPYC).", "r²SCAN single point, 2 runs (12 atoms): 12 s (320 k-points, light settings) and 15 s (72 k-points, spin-polarised) on 4 vCPUs (AMD EPYC).", "r²SCAN single point, 7 runs (spin-polarised): from 10 s (12 atoms, 320 k-points, light settings) to 28 s (24 atoms, 288 k-points) on 16 vCPUs (AMD EPYC), summing to 2.1 min.", "r²SCAN relaxation, 4 runs (spin-polarised): from 18 s (12 atoms, 270 k-points, 5 steps) to 32 s (24 atoms, 162 k-points, 5 steps) on 16 vCPUs (AMD EPYC), summing to 1.7 min.", "r²SCAN single point, 29 runs (spin-polarised, light settings): from 28 s (24 atoms, 160 k-points) to 5.6 min (12 atoms, 320 k-points) on 16 vCPUs (AMD EPYC), summing to 97 min.", "r²SCAN single point, 3 runs (24 atoms, 160 k-points, spin-polarised, light settings): 2.9 to 5.7 min each on 32 vCPUs (AMD EPYC), summing to 12 min.", "r²SCAN single point, with its SCF unconverged, 3 runs (24 atoms, 160 k-points, spin-polarised, light settings): 3.3 to 4.4 min each on 16 vCPUs (AMD EPYC), summing to 12 min.", "r²SCAN single point with band energies (24 atoms, 288 k-points, bands at 147 k-points, spin-polarised): 60 s on 16 vCPUs (AMD EPYC).", "Together these used 37 vCPU-hours."]}}